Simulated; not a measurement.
{"title": "GeCl₃* → GeCl₂* + Cl*, at neighbouring atoms of two dimers in one row (Ge–GeCl₃ and Ge–Cl) on Ge(001)-2×1", "sort": "decomposition of an adsorbed fragment", "process": "epitaxy on Ge from the vapour, or its doping, pretreatment or contamination", "equation": "GeCl₃* → GeCl₂* + Cl*", "surface": "Ge(001)-2×1: rows of dimers, eight to a cell. It is clean but for the reacting site. The site is neighbouring atoms of two dimers in one row (Ge and Ge), of which the first bears GeCl₃ and the second Cl. In the equation, * marks a group on the surface.", "series": [{"series": "decomposition of an adsorbed fragment, as the reaction changes (crystal: Ge; face: (001)-2×1; cover of the other sites: none; site: neighbouring atoms of two dimers in one row; other atom's group: Cl)", "what_changes": "the reaction", "here": "GeCl₃* → GeCl₂* + Cl*, at neighbouring atoms of two dimers in one row (Ge–GeCl₃ and Ge–Cl)"}, {"series": "decomposition of an adsorbed fragment, as the site changes (reaction: GeCl₃* → GeCl₂* + Cl*; crystal: Ge; face: (001)-2×1; cover of the other sites: none; other atom's group: Cl)", "what_changes": "the site", "here": "at neighbouring atoms of two dimers in one row (Ge–GeCl₃ and Ge–Cl)"}, {"series": "decomposition of an adsorbed fragment, as the crystal changes (reaction: GeCl₃* → GeCl₂* + Cl*; face: (001)-2×1; cover of the other sites: none; site: neighbouring atoms of two dimers in one row; other atom's group: Cl)", "what_changes": "the crystal", "here": "Ge, at neighbouring atoms of two dimers in one row (Ge–GeCl₃ and Ge–Cl)"}], "method": {"slab": "The slab has 7 atomic layers, and was built at the bulk's r²SCAN+rVV10 lattice constants. Its lowest two layers are held, as is the underside's ending of H. The top's reconstruction and cover were chosen, and weren't tested against others. For this record DFT relaxed all but the 64 held atoms of the slab's 149 (Ge₁₁₃H₃₂Cl₄), in a periodic cell of 16.00 by 16.00 Å at 90° (2.56 nm²) that is 25 Å high.", "dft": "Plane-wave PAW DFT in our DFT code, with a cutoff of 510 eV (around which the plane waves fade out), the single k-point (0.25, 0.25), Gaussian smearing of 0.02 eV and a dipole correction. Structures were converged on r²SCAN+rVV10's own forces, to 0.03 eV/Å unless a doubt says otherwise, by our optimiser, in which a learned potential only chooses the next point. Each energy is then a single point with a search for lower electronic states, magnetic ones included. The values in HSE06-D3(BJ), rev-vdW-DF2 and RPBE are such single points on r²SCAN+rVV10's structures, and not those methods' own minima or saddles. RPBE has no dispersion term, so can put a state that dispersion binds, as it does a large adsorbed molecule, far too high.", "search": "Paths were searched with the potential PET-MAD (PET-MAD-S 1.6, learned from r²SCAN without spin), with D3(BJ) added. From 7 choices of reacting atoms it relaxed 107 poses with the bonds half made, tried to climb from 17 of them to saddles, and drove the bonds from 26 other starts, and found 3 paths, repeats included. The choices were of these sorts: the group's Cl moves to a surface Ge atom that is bonded to its site, and its Ge atom bonds to a surface Ge atom that is bonded to its site; the group's Cl moves to a surface Ge atom that is bonded to its site, and its Ge atom bonds to a surface Ge atom that is two bonds from its site; the group's Cl moves to a surface Ge atom that is two bonds from its site, and its Ge atom bonds to a surface Ge atom that is bonded to its site; the group's Cl moves to a surface Ge atom that is three or more bonds from its site, and its Ge atom bonds to a surface Ge atom that is bonded to its site; the group's Cl moves to a surface Ge atom that is three or more bonds from its site, and its Ge atom bonds to a surface Ge atom that is two bonds from its site. One of the lowest paths was then tried in DFT. Each saddle has a negative curvature in DFT, and was followed down on both sides. A lower path, or another reaction altogether, may exist.", "zero_point_terms": "They are harmonic, from the vibrations of 12 atoms at and around the reacting bonds, with all the others held. Each is for r²SCAN+rVV10's own states, and needn't suit a method whose value is between others.", "warnings": "The optimiser's points go through the program's interface for dynamics, which can warn of a trajectory's energy whenever the search jumps to an unrelated structure. A real change of electronic state at a given structure shows against its single point, and is then listed as a doubt."}, "known_errors": ["This sort of step missed our check against measurements. Against a barrier that we estimated from the measured lifetime of SiH₃ on Si(001) and an assumed prefactor, with zero-point terms added and the lowest of our mechanisms, r²SCAN+rVV10 was 0.34 eV too low (36% of its size). On the same structures the error was 0.34 eV (37%) in HSE06-D3(BJ), 0.53 eV (56%) in rev-vdW-DF2, 0.40 eV (43%) in RPBE.", "In 94 random steps of this kind, a second search with two to four times the tries found a path more than 0.1 eV lower, or one with no barrier, in 6, where barriers averaged 1.0 eV. Six slower ones hadn't ended, and neither search can find a mechanism that wasn't among its routes.", "On our structures, mostly of non-metals, VASP's single points repeated 133 of r²SCAN+rVV10's barriers to 0.008 eV on average (1% of their mean size), and 159 reaction energies to 0.012 eV (1%). A finer k-mesh moved such values by under 0.01 eV on average (under 1%), and by 0.17 eV at most.", "Energies are electronic ones, extrapolated to no smearing, with no zero-point, thermal or entropy terms and no spin–orbit coupling. They hold for this slab and coverage, and the slab's size wasn't varied for this case."], "doubts": ["Some of these results are doubtful; see the notes after them."], "reacting_bonds": {"site_and_mechanism": "the group's Cl moves to a surface Ge atom that is two bonds from its site, and its Ge atom bonds to a surface Ge atom that is bonded to its site", "bonds_to_form": ["Cl147–Ge7", "Ge146–Ge12"], "bonds_to_break": ["Ge146–Cl147"]}, "outcome": "One saddle was found on the path.", "values": [{"quantity": "barrier, with further reactions", "definition": "The energy of the saddle less that of the path's start. It isn't that of the equation as written, since other bonds have changed too (in the path's start, Ge146–Cl148 parted).", "eV": {"r²SCAN+rVV10": 1.35, "HSE06-D3(BJ)": 1.48, "rev-vdW-DF2": 1.16, "RPBE": 1.18}, "agreement": "The slab's 3 methods with dispersion span 0.32 eV, or 24% of r²SCAN+rVV10's value.", "zero_point_term_to_add_eV": {"r²SCAN+rVV10": -0.02}}, {"quantity": "reverse barrier", "definition": "The energy of the saddle less that of the path's end.", "eV": {"r²SCAN+rVV10": 0.42, "HSE06-D3(BJ)": 0.47, "rev-vdW-DF2": 0.13, "RPBE": 0.3}, "agreement": "The slab's 3 methods with dispersion span 0.34 eV, or 81% of r²SCAN+rVV10's value.", "zero_point_term_to_add_eV": {"r²SCAN+rVV10": -0.02}}, {"quantity": "reaction energy", "definition": "The energy of the path's end less that of the surface before the step. It's negative where the step releases energy. The product is the minimum in which this path ends, and may not be the lowest.", "eV": null}], "rate_constants": {"about": "log₁₀ of rates in s⁻¹ over one saddle at one site, by harmonic transition-state theory. Each takes its method's energies, and r²SCAN+rVV10's quantum vibrations of the atoms that the zero-point terms cover, with those under 50 cm⁻¹ raised to that. The spread is that of the methods with dispersion. It isn't the whole error, since tunnelling, other paths, anharmonic motion and the other atoms' entropy are left out. None is given where a barrier is too low for the theory, or from a molecule that the method binds by under 3kT. They haven't been checked against measurements, and aren't rates of growth or etching.", "tables": [{"of": "Backwards from the path's end over the saddle.", "rates": [{"celsius": 300, "log10_per_second": {"r²SCAN+rVV10": 9.3, "HSE06-D3(BJ)": 8.9, "rev-vdW-DF2": 11.9, "RPBE": 10.4}, "spread_in_decades": 3.0}, {"celsius": 400, "log10_per_second": {"r²SCAN+rVV10": 9.8, "HSE06-D3(BJ)": 9.5, "rev-vdW-DF2": 12.0, "RPBE": 10.8}, "spread_in_decades": 2.5}, {"celsius": 500, "log10_per_second": {"r²SCAN+rVV10": 10.2, "HSE06-D3(BJ)": 9.9, "rev-vdW-DF2": 12.2, "RPBE": 11.1}, "spread_in_decades": 2.3}]}]}, "notes": ["A separate search over sites and conformers found no product of this equation alone that lies more than 0.05 eV below this path's."], "states": {"about": "All of these are r²SCAN+rVV10's, unless a key names another method. An atom's number is its place in the cell, and a bonded neighbour is any atom within about 1.3 times the sum of the covalent radii, which at a saddle can be a mere contact. Energies count from the surface before the step, with any arriving gas far away. An imaginary wavenumber is from DFT's curvature along a direction that the optimiser's model gave, so its size is a lower limit. Bader's charges are left out where their basins were doubtful, and on a slab with covalent bonds between like atoms, where their signs can mislead. Löwdin's are on another scale, and are too positive by the electrons that their orbitals miss, as their mean shows. Atoms' moments are Hirshfeld's. A slab's gap and edges are those of the whole thin slab at its k-points, surface states and underside included, so they aren't the material's own. Those points omit Γ, so they can overstate even the slab's gap, and serve only to compare states. The dipole is the whole cell's, and is positive where its positive end is on top.", "in_order": [{"state": "the surface before the step", "is": "a minimum", "energy_eV": 0.0, "lengths_Å": {"Cl147–Ge7": 2.6, "Ge146–Ge12": 4.21, "Ge146–Cl147": 2.31}, "bonded_neighbours_Å": {"Ge7": "Ge23 2.45, Ge19 2.49, Ge8 2.57, Cl147 2.60", "Ge12": "Ge28 2.43, Ge24 2.43, Ge11 2.51", "Ge146": "Cl148 2.14, Cl149 2.17, Cl147 2.31, Ge11 2.46", "Cl147": "Ge146 2.31, Ge7 2.60"}, "loewdin_charges_e": {"Ge7": 0.22, "Ge12": 0.18, "Ge146": 0.76, "Cl147": -0.15, "mean of all atoms": 0.03}, "gap_eV": {"r²SCAN+rVV10": 0.7, "HSE06-D3(BJ)": 1.02}, "band_edges_from_the_vacuum_eV": {"r²SCAN+rVV10": {"highest_filled": -5.42, "lowest_empty": -4.72}, "HSE06-D3(BJ)": {"highest_filled": -5.54, "lowest_empty": -4.52}}, "dipole_e_Å": -0.51}, {"state": "the path's start", "is": "a minimum", "energy_eV": -0.78, "lengths_Å": {"Cl147–Ge7": 2.43, "Ge146–Ge12": 3.63, "Ge146–Cl147": 2.45}, "bonded_neighbours_Å": {"Ge7": "Cl147 2.43, Ge23 2.43, Ge19 2.51, Ge8 2.51", "Ge12": "Ge24 2.44, Ge28 2.47, Ge11 2.50, Cl149 2.45", "Ge146": "Cl149 2.42, Cl147 2.45, Ge11 2.55", "Cl147": "Ge7 2.43, Ge146 2.45"}, "loewdin_charges_e": {"Ge7": 0.2, "Ge12": 0.25, "Ge146": 0.38, "Cl147": -0.14, "mean of all atoms": 0.03}, "gap_eV": {"r²SCAN+rVV10": 0.79, "HSE06-D3(BJ)": 1.14}, "dipole_e_Å": -0.4, "other_bonds_since_the_reactants": "Ge8–Cl148 and Ge12–Cl149 formed, and Ge146–Cl148 parted"}, {"state": "the saddle", "is": "a saddle", "energy_eV": 0.57, "lengths_Å": {"Cl147–Ge7": 2.2, "Ge146–Ge12": 3.28, "Ge146–Cl147": 4.23}, "angles_deg": {"Ge146–Cl147–Ge7": 85, "Cl147–Ge146–Ge12": 102}, "imaginary_wavenumber_per_cm": 43, "bonded_neighbours_Å": {"Ge7": "Cl147 2.20, Ge23 2.45, Ge19 2.46, Ge8 2.57", "Ge12": "Ge24 2.41, Ge28 2.43, Ge11 2.48", "Ge146": "Cl149 2.20, Cl148 2.20, Ge11 2.59", "Cl147": "Ge7 2.20"}, "loewdin_charges_e": {"Ge7": 0.3, "Ge12": 0.2, "Ge146": 0.54, "Cl147": -0.27, "mean of all atoms": 0.03}, "moments_muB": {"cell": 0.0, "Ge8": 0.14, "Ge146": -0.12}, "gap_eV": {"r²SCAN+rVV10": 0.26, "HSE06-D3(BJ)": 0.45}, "dipole_e_Å": -0.59}, {"state": "the path's end", "is": "a minimum", "energy_eV": 0.14, "lengths_Å": {"Cl147–Ge7": 2.17, "Ge146–Ge12": 2.43, "Ge146–Cl147": 4.66}, "bonded_neighbours_Å": {"Ge7": "Cl147 2.17, Ge23 2.44, Ge19 2.44, Ge8 2.55", "Ge12": "Ge24 2.43, Ge146 2.43, Ge28 2.45, Ge11 2.58", "Ge146": "Cl149 2.15, Cl148 2.18, Ge12 2.43, Ge11 2.48", "Cl147": "Ge7 2.17"}, "loewdin_charges_e": {"Ge7": 0.32, "Ge12": -0.03, "Ge146": 0.59, "Cl147": -0.23, "mean of all atoms": 0.03}, "gap_eV": {"r²SCAN+rVV10": 0.57, "HSE06-D3(BJ)": 0.89}, "dipole_e_Å": -0.79}]}, "structures": {"about": "Positions in Å of the reacting groups and the atoms that hold them, with the vacuum along +z. The slab is periodic in its plane, so two bonded atoms may be printed a cell apart. The minima and saddles are r²SCAN+rVV10's.", "the path's start": "Ge7 8.76 4.06 15.15; Ge8 11.27 3.99 15.22; Ge11 8.63 7.97 15.28; Ge12 11.11 8.03 15.07; Ge19 8.08 1.84 14.20; Ge23 8.09 6.04 13.91; Ge24 11.95 6.00 14.00; Ge28 11.89 10.18 14.16; Ge146 8.75 7.37 17.76; Cl147 8.46 4.97 17.38; Cl148 12.01 3.96 17.27; Cl149 11.15 7.60 17.49", "the saddle": "Ge7 8.77 3.91 15.29; Ge8 11.31 3.99 15.67; Ge11 8.77 7.99 14.99; Ge12 11.25 8.02 14.83; Ge19 8.10 1.85 14.12; Ge23 8.03 5.88 14.04; Ge24 11.92 5.82 14.10; Ge28 11.91 10.24 14.10; Ge146 9.37 7.88 17.51; Cl147 7.71 4.00 17.21; Cl148 10.57 6.08 17.93; Cl149 10.76 9.50 18.00", "the path's end": "Ge7 8.52 3.92 15.20; Ge8 11.06 3.97 15.02; Ge11 8.73 8.02 15.29; Ge12 11.31 8.08 15.15; Ge19 8.06 1.81 14.07; Ge23 8.03 6.03 14.06; Ge24 11.96 6.01 14.05; Ge28 11.90 10.21 14.11; Ge146 10.17 7.85 17.29; Cl147 7.78 3.85 17.24; Cl148 10.45 5.91 18.24; Cl149 10.24 9.36 18.83"}, "notes_on_the_results": {"doubts": ["As relaxed, the path's start differs from the surface as it was built and described: it has gained 3 Ge–Cl bonds and has lost 1 Ge–Cl bond.", "By the path's start, Ge146–Cl148 parted too. The equation doesn't show that, and the energies include it.", "The barrier counts from the path's start, in which a bond has already changed, and which lies 0.78 eV below the surface from which the reaction energy counts."]}, "run_times": ["relaxations with the learned potential PET-MAD and D3(BJ) (149 atoms): 59 s on 8 vCPUs (AMD EPYC).", "r²SCAN+rVV10 relaxation in our DFT code, with the learned potential PET-MAD choosing the steps, 5 runs (149 atoms): 84 to 869 s each on 16 vCPUs (AMD EPYC, Intel Xeon).", "r²SCAN+rVV10 single point in our DFT code, with a search for lower electronic states, 8 runs (149 atoms): 235 to 1,030 s each on 16 vCPUs (AMD EPYC, Intel Xeon, Intel Xeon 6975P-C).", "search for the step's paths with the learned potential PET-MAD and D3(BJ) (149 atoms): 6,696 s on 16 vCPUs (Intel Xeon).", "r²SCAN+rVV10 search for saddles and their ends in our DFT code, with the learned potential PET-MAD choosing the steps (149 atoms): 3,666 s on 16 vCPUs (AMD EPYC).", "rev-vdW-DF2 single point in our DFT code, with a search for lower electronic states (149 atoms): 611 s on 16 vCPUs (Intel Xeon).", "RPBE single point in our DFT code, with a search for lower electronic states (149 atoms): 167 s on 16 vCPUs (AMD EPYC).", "HSE06-D3(BJ) single point in our DFT code, with a search for lower electronic states (149 atoms): 39 s on one H100.", "rev-vdW-DF2 single points on 3 structures in our DFT code, with a search for lower electronic states (149 atoms): 517 s on 16 vCPUs (Intel Xeon).", "RPBE single points on 3 structures in our DFT code, with a search for lower electronic states (149 atoms): 676 s on 16 vCPUs (AMD EPYC).", "HSE06-D3(BJ) single points on 3 structures in our DFT code, with a search for lower electronic states (149 atoms): 142 s on one H100.", "r²SCAN+rVV10 force constants by finite differences in our DFT code, 4 runs (149 atoms): 1,825 to 2,223 s each on 16 vCPUs (AMD EPYC).", "search for the lowest product with the learned potential PET-MAD and D3(BJ) (149 atoms): 527 s on 16 vCPUs (AMD EPYC)."]}